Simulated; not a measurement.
{"formula": "NaSn2", "space_group": "C2/m", "property": "orbital make-up of the electronic states", "method": {"name": "r²SCAN, with Löwdin's projections of the states", "program": "our DFT code", "known_error": "In our tests on 61 crystals, our DFT code and VASP agreed within 0.05 eV on a centre and 1 point on a share nine times in ten, but another choice of orbitals often changes a share by 10 to 60% of itself, and typically moves a centre by 0.1 eV, or by 0.3 for an early metal's d and 0.7 for a metal's p."}, "notes": ["Our DFT code projects the states on free atoms' orbitals, made orthogonal by Löwdin's method, and our own script averages over energy, so counts and shares are approximate.", "A shell's centre is the mean energy of the middle 80% of its filled states, over all its element's atoms, and its marks are the means around their 10% and 90% points. Its count includes its share of the bonds, so a formally empty shell has one too.", "Energies are from the valence-band top, and states are counted down to −17 eV. A shell may have gaps between its marks, so its centre is a mean and needn't be a level. Weight in a distant band can pull a mark far out, and the centre too.", "The shares of the highest filled and the lowest empty state are means over any states that are degenerate with them. Those within 0.3 eV can differ, since a flatter band nearby can outweigh that state.", "The rest of the states lies in shells that aren't named, such as most elements' outer s, or in no orbital, as between the atoms. Most metals' empty p shells aren't projected on, so their neighbours' counts and shares take in part of that weight.", "These states are calculated without spin–orbit coupling, which would split Sn 5p."], "caution": "The crystal's structure or ground state is in some doubt; see the notes after the results.", "structure": {"cell": {"a": 13.569, "b": 6.935, "c": 15.448, "beta": 102.61}, "sites": [["Na", "4g", 0, 0.2503, 0], ["Na", "4i", 0.1233, 0, 0.4366], ["Na", "4i", 0.2283, 0, 0.9113], ["Na", "4i", 0.415, 0, 0.583], ["Sn", "4i", 0.1735, 0, 0.1149], ["Sn", "4i", 0.3841, 0, 0.1157], ["Sn", "8j", 0.0448, 0.2136, 0.7468], ["Sn", "8j", 0.1534, 0.2855, 0.6064], ["Sn", "8j", 0.1695, 0.2843, 0.2528]], "relaxed_in": "r²SCAN", "starting_structure": "a measured one from the Crystallography Open Database"}, "values": {"filled_shells": {"Sn 5s": {"electrons_per_atom": 1.5, "centre_eV": -7.16, "lower_mark_eV": -9.6, "upper_mark_eV": -3.4}, "Sn 5p": {"electrons_per_atom": 2.8, "centre_eV": -2.46, "lower_mark_eV": -6.9, "upper_mark_eV": -0.7}}, "shares_within_0.3_eV_of_the_valence_band_top_percent": {"Sn 5p": 85, "Sn 5s": 10, "the rest": 5}, "shares_within_0.3_eV_of_the_conduction_band_bottom_percent": {"Sn 5p": 69, "Sn 5s": 19, "the rest": 12}, "shares_of_the_highest_filled_state_percent": {"Sn 5p": 98, "Sn 5s": 1, "the rest": 1}, "shares_of_the_lowest_empty_state_percent": {"Sn 5p": 70, "Sn 5s": 15, "the rest": 15}}, "ground_state": {"method": "r²SCAN", "program": "our DFT code", "energy_above_hull_meV_per_atom": 12, "magnetic_order": "none"}, "notes_on_the_results": {"notes": ["The remaining notes are on the crystal's structure and ground state.", "The ground state's band edges weren't searched for again with spin–orbit coupling, so its gap with that may be too wide.", "In r²SCAN, a gap as narrow as this crystal's is often half the real one, or less."]}, "run_times": {"this_property": ["Our DFT code, r²SCAN single point with density of states (24 atoms, 75 k-points, 324-point k-mesh for the density of states): 83 s on 16 vCPUs (AMD EPYC)."]}}